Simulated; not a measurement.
{"formula": "Y2PdPt4Si3", "space_group": "P-4m2", "property": "plasma frequency and Fermi velocity", "method": {"name": "r²SCAN", "program": "The DFT code and BoltzTraP2 26.3.1", "known_error": "In our tests on 28 metals, its plasma frequencies missed the measured ones by 13% in the median and were mostly too high, most of all in the magnets Fe and FeSn, at 1.7 and 2.6 times the measured."}, "notes": ["BoltzTraP2 interpolated the bands from 720 irreducible k-points. The sums over the Fermi surface are at 300 K, without spin–orbit coupling. The plasma frequency is Drude's, unscreened. All electrons are taken to have one mean free path λ, which isn't calculated. Correlations that make electrons heavier are left out."], "structure": {"cell": {"a": 4.118, "c": 10.374}, "sites": [["Y", "2g", 0, 0.5, 0.2439], ["Pd", "1a", 0, 0, 0], ["Pt", "1c", 0.5, 0.5, 0.5], ["Pt", "1d", 0, 0, 0.5], ["Pt", "2g", 0, 0.5, 0.8487], ["Si", "1b", 0.5, 0.5, 0], ["Si", "2g", 0, 0.5, 0.6283]], "relaxed_in": "r²SCAN", "starting_structure": "a calculated one from the Alexandria database"}, "values": {"plasma_frequency_eV": 4.35, "rms_fermi_velocity_1e5_m_per_s": 5.09, "resistivity_times_mean_free_path_1e-16_ohm_m2": 13.8, "lowest_plasma_frequency_eV": 2.63, "highest_plasma_frequency_eV": 5.0, "resistivity_times_mean_free_path_along_best_axis_1e-16_ohm_m2": 10.3, "resistivity_times_mean_free_path_along_worst_axis_1e-16_ohm_m2": 41.6}, "ground_state": {"method": "r²SCAN", "program": "dft", "energy_above_hull_meV_per_atom": 90, "magnetic_order": "none"}, "notes_on_the_results": {"notes": ["The plasma frequency is 5.00 eV in the ab plane and 2.63 along c, with a root mean square of 4.35. On their own k-mesh, these sums have 0.49 states per eV and atom at the Fermi level.", "The resistivity times λ is 10.3 × 10⁻¹⁶ Ω m² in the ab plane and 41.6 along c, with a harmonic mean of 13.8."]}, "run_times": {"this_property": ["r²SCAN single point with band energies (10 atoms, 256 k-points, bands at 50 k-points): 34 s on 4 vCPUs (Intel Xeon).", "r²SCAN single point with band energies, 6 runs (10 atoms, 256 k-points): from 17 s to 42 s (both of those: bands at 320 k-points) on 16 vCPUs, summing to 2.7 min.", "BoltzTraP2, band interpolation and Boltzmann transport, 4 runs (10 atoms, 8 bands): from 4 s (50 irreducible k-points) to 7 s (720 irreducible k-points) on 4 vCPUs (AMD EPYC), summing to 19 s.", "Together these used 47 vCPU-minutes."]}}